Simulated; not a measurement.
{"formula": "PbTa2V2O11", "space_group": "R-3m", "property": "Seebeck coefficient against doping and temperature", "of": {"carriers": "electrons"}, "method": {"name": "Boltzmann equation at a constant relaxation time, on r²SCAN's bands with spin–orbit coupling", "program": "The DFT code and BoltzTraP2 26.3.1", "known_error": "In our only tests with gaps over 1 eV in r²SCAN, on three oxides and TiCoSb, whose gaps reach 2.2 eV, it fell short of all 14 measured coefficients, typically by a third. Our checks add no k-points between the lines that a note describes, so a value can occasionally be off by several times what they show, above all where many bands cross near an edge, as in a supercell."}, "notes": ["Each mass is that of one parabolic band with as many electrons and the same conductivity or Seebeck coefficient.", "The values without an axis are for grains of all orientations side by side.", "While one sign of carrier conducts, the coefficient depends on how the relaxation time changes with energy, and not on its length. The second set of values has scattering in proportion to the density of states, which in doped crystals missed measurements by more, nearly always falling short, and sometimes had the wrong sign.", "Doping only moves the Fermi level in the static crystal's bands, which is crude at 10²¹ per cm³. Phonon drag and polarons are left out, and whether the crystal can be so doped or so heated isn't calculated.", "The remaining notes are on the crystal's structure and ground state.", "In our tests on thirteen oxides of pentavalent V, the gap in r²SCAN was from 13% narrower than the measured one to 30% wider, and more often wider.", "With spin–orbit coupling a gap in r²SCAN is usually too narrow, so it needn't be nearer the real one than the gap without."], "values": {"net_doping_per_cm3": [1e+18, 1e+19, 1e+20, 1e+21], "seebeck_coefficient_microvolt_per_K": {"300 K": [-522, -327, -153, -87], "600 K": [-654, -456, -270, -136], "900 K": [-731, -534, -340, -168]}, "seebeck_coefficient_with_scattering_by_density_of_states_microvolt_per_K": {"300 K": [-457, -262, -91, 2], "600 K": [-557, -360, -171, -35], "900 K": [-627, -429, -235, -74]}, "seebeck_coefficient_by_axis_microvolt_per_K": {"a": {"300 K": [-524, -329, -155, -84], "600 K": [-654, -457, -270, -135], "900 K": [-732, -534, -340, -168]}, "c": {"300 K": [-510, -314, -140, -100], "600 K": [-649, -452, -268, -141], "900 K": [-729, -531, -338, -165]}}, "conductivity_over_relaxation_time_1e18_per_ohm_m_s": {"300 K": [0.022, 0.22, 2.0, 14], "600 K": [0.017, 0.17, 1.7, 14], "900 K": [0.014, 0.14, 1.4, 12]}, "conductivity_over_relaxation_time_by_axis_1e18_per_ohm_m_s": {"a": {"300 K": [0.028, 0.28, 2.6, 19], "600 K": [0.022, 0.22, 2.1, 17], "900 K": [0.018, 0.18, 1.8, 15]}, "c": {"300 K": [0.01, 0.1, 0.87, 6.1], "600 K": [0.0075, 0.075, 0.71, 5.8], "900 K": [0.006, 0.06, 0.58, 5.0]}}, "fermi_level_above_the_conduction_band_bottom_eV": {"300 K": [-0.09, -0.03, 0.05, 0.2], "600 K": [-0.25, -0.13, 0.0, 0.17], "900 K": [-0.45, -0.27, -0.09, 0.12]}, "conductivity_mass_in_electron_masses": {"300 K": [1.3, 1.3, 1.4, 2.0], "600 K": [1.6, 1.6, 1.7, 2.1], "900 K": [2.0, 2.0, 2.1, 2.4]}, "seebeck_mass_in_electron_masses": {"300 K": [1.2, 1.3, 1.4, 3.0], "600 K": [1.7, 1.7, 1.9, 2.7], "900 K": [2.1, 2.1, 2.2, 2.4]}, "highest_power_factor_over_relaxation_time_1e10_W_per_m_K2_s": {"300 K": 11, "600 K": 25, "900 K": 33}, "doping_at_that_power_factor_per_cm3": {"300 K": 1e+21, "600 K": 1e+21, "900 K": 1e+21}, "seebeck_coefficient_at_that_power_factor_microvolt_per_K": {"300 K": -87, "600 K": -136, "900 K": -168}, "with_a_coefficient_of_at_least_100_microvolt_per_K": {"highest_power_factor_over_relaxation_time_1e10_W_per_m_K2_s": {"300 K": 4.9}, "doping_at_that_power_factor_per_cm3": {"300 K": 3e+20}, "seebeck_coefficient_at_that_power_factor_microvolt_per_K": {"300 K": -101}}, "gap_of_these_bands_eV": 2.99}, "structure": {"cell": {"a": 5.558, "c": 27.06}, "sites": [["Pb", "3a", 0, 0, 0], ["Ta", "6c", 0, 0, 0.1292], ["V", "6c", 0, 0, 0.3933], ["O", "6c", 0, 0, 0.3331], ["O", "9d", 0.5, 0, 0.5], ["O", "18h", 0.1609, 0.8391, 0.0793]], "relaxed_in": "r²SCAN", "starting_structure": "a calculated one from the Open Quantum Materials Database"}, "ground_state": {"method": "r²SCAN", "program": "dft", "energy_above_hull_meV_per_atom": 12, "magnetic_order": "none"}, "notes_on_the_results": {"notes": ["The bands have a gap of 2.99 eV, against a gap of 3.10 eV without spin–orbit coupling.", "Within 0.3 eV of their bottom, the conduction bands have minima at Γ (one valley) and at the zone-boundary point k = (0, 0, 1.5) (one valley, 0.18 eV higher). Here k is in the reciprocal axes of the conventional cell. Valleys with a barrier of under 15 meV between them count as one. Where two bands cross, the interpolation can make the crossing look like a valley.", "The sums count the calculated bands' states within 1.2 eV of the band edges, with BoltzTraP2's limit on the Fermi function's argument (fd._FD_XMAX) set to 60. For the second set, our script finds the mean squared velocity at each energy in bins of 0.005 meV, on up to eight randomly shifted k-meshes.", "BoltzTraP2 interpolated the bands from 221 k-points that symmetry leaves distinct, and misses further points near the edges by about 1 meV. The crystal's lattice planes lie up to 9.0 Å apart, so each k-point near a band edge was put on a line of 16 across the zone, at right angles to those planes. As a check, the sums were repeated with lines of half as many, and with a Fourier series that is smoother from one line to the next, each time with other random shifts. That changes the given tables of Seebeck coefficients and conductivities by 1% or less, with a coefficient's size taken as at least 86 μV/K and at most 500.", "The highest power factor is sought among the dopings of 10¹⁷ to 10²¹ per cm³ that give the coefficient the carriers' own sign, and leave the Fermi level within 0.5 eV of the gap. At 300, 600 and 900 K it is still rising at one of those limits. At 300 K its coefficient is under 100 μV/K in size, so the carriers' own conduction of heat would leave a poor thermoelectric."]}, "run_times": {"this_property": ["r²SCAN+SOC single point with band energies, 2 runs (16 atoms, 32 k-points): 15 s (bands at 28 k-points) and 25 s (bands at 58 k-points) on 16 vCPUs (AMD EPYC).", "r²SCAN+SOC single point with band energies (16 atoms, 32 k-points, bands at 161 k-points): 39 s on 16 vCPUs (AMD EPYC).", "BoltzTraP2, band interpolation and Boltzmann transport, 3 runs (16 atoms, 16 bands): from 16 s (113 irreducible k-points) to 21 s (221 irreducible k-points) on 4 vCPUs (AMD EPYC), summing to 56 s.", "BoltzTraP2, band interpolation and search for valleys (16 atoms, 16 bands, 66 irreducible k-points): 3 s on 4 vCPUs (AMD EPYC).", "Together these used 25 vCPU-minutes."]}}